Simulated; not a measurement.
{"series": "Ru(CH2CHCHCH2)(PhEt)* → Ru(CH2CHCCH2)(PhEt)* + H* (PhEt is ethylbenzene, C8H10) on Ru(10-15)", "what_changes": "the layer that covers the face", "about": "These values are gathered from the members' own records, and the series may have further members that aren't given here. A pair of members is compared in the methods that have both. The methods disagree on it if two put it in opposite orders, each by more than any stated margin, and it's otherwise too close to tell if one is within that margin. Signs are counted likewise. A percentage is null where the mean size is within the margin. Agreement between methods doesn't show that they're right.", "quantities": [{"quantity": "the top above the free molecule, in eV", "methods_and_checks": ["Plane-wave PAW DFT. rev-vdW-DF2 made the structures and vibrations, from starts that learned potentials proposed, and r²SCAN+rVV10, optB88-vdW and RPBE are single points on those structures. optB88-vdW is close kin to rev-vdW-DF2, so their agreement shows little. RPBE has no dispersion, so it binds large fragments too weakly, to the slab and to each other. A star marks what is adsorbed. Energies are electronic, with no zero-point energy unless they say so. PET-MAD ran with D3 dispersion. A covered cell keeps its whole layer, and no barrier to getting through that is counted. Against 15 barriers of small molecules on Ru, Rh, Ir and NiAl, derived from measurements (three are those of functionals that match molecular beams, one of them RPBE), the mean absolute error was 0.41 eV (46% of the mean size) in rev-vdW-DF2, 0.50 (55%) in r²SCAN+rVV10, 0.35 (39%) in optB88-vdW and 0.16 (18%) in RPBE. On average rev-vdW-DF2 put the 7 from the gas 0.56 eV (77%) too low, the 5 splittings on the surface 0.29 eV (31%) too low and the 3 recombinations 0.28 eV (22%) too high. In rev-vdW-DF2, 29 differences between them of over 0.2 eV (0.87 on average) were 58% off, and 86% had the right sign. So rev-vdW-DF2 missed our pass mark (0.2 eV and 25%, with differences under 50% off and 85% right in sign). RPBE met it. Trends between faces are barely tested. No measured case had a halogen, a precursor or a large ligand, or was on Mo or a silicide. That check is of clean faces. Among spectators only two values were checked, water's binding among O on Ru and CO's barrier to burning among O on Rh (with 0.44 of a layer, against the measured 0.5), and the mean absolute error was 0.18 eV (20% of the mean size) in rev-vdW-DF2, 0.33 (37%) in r²SCAN+rVV10, 0.18 (21%) in optB88-vdW and 0.27 (30%) in RPBE. These are too few for a pass."], "members": [{"member": "none", "rev-vdW-DF2": -4.59, "r²SCAN+rVV10": -5.13, "optB88-vdW": -4.37, "RPBE": -1.72}, {"member": "PhEt*, 2 in the cell, or 1.2 a nm² (PhEt is ethylbenzene, C8H10)", "note": "Its own record lists doubts.", "rev-vdW-DF2": -4.3, "r²SCAN+rVV10": -4.8, "optB88-vdW": -4.09, "RPBE": -0.99}, {"member": "CO*, 10 in the cell, or 5.9 a nm²", "note": "Its own record lists doubts.", "rev-vdW-DF2": -3.32, "r²SCAN+rVV10": -3.87, "optB88-vdW": -3.25, "RPBE": 0.85}, {"member": "NH*, 10 in the cell, or 5.9 a nm²", "note": "Its own record lists doubts. ", "rev-vdW-DF2": -1.2, "r²SCAN+rVV10": -1.48, "optB88-vdW": -1.19, "RPBE": 1.96}, {"member": "O*, 10 in the cell, or 5.9 a nm²", "note": "Its own record lists doubts. ", "rev-vdW-DF2": -2.16, "r²SCAN+rVV10": -2.67, "optB88-vdW": -2.08, "RPBE": 1.11}, {"member": "H*, 20 in the cell, or 11.8 a nm²", "note": "Its own record lists doubts.", "rev-vdW-DF2": -2.27, "r²SCAN+rVV10": -2.69, "optB88-vdW": -1.95, "RPBE": 0.9}], "agreement": {"margin": 0.05, "all methods but RPBE": {"on_each_member's_sign": {"agree": 6, "disagree": 0}, "on_each_pair's_order": {"agree": 14, "disagree": 1}}, "all methods": {"on_each_member's_sign": {"agree": 2, "disagree": 4}, "on_each_pair's_order": {"agree": 13, "disagree": 1, "too_close_to_tell": 1}}, "r²SCAN+rVV10 against rev-vdW-DF2": {"on_each_member's_sign": {"agree": 6, "disagree": 0}, "on_each_pair's_order": {"agree": 14, "disagree": 0, "too_close_to_tell": 1}, "mean_difference": -0.467, "mean_absolute_difference_as_percent_of_the_mean_size": 15.7, "mean_absolute_difference_in_changes_between_members_as_percent_of_their_mean_size": 7.0}, "optB88-vdW against rev-vdW-DF2": {"on_each_member's_sign": {"agree": 6, "disagree": 0}, "on_each_pair's_order": {"agree": 14, "disagree": 1}, "mean_difference": 0.152, "mean_absolute_difference_as_percent_of_the_mean_size": 5.1, "mean_absolute_difference_in_changes_between_members_as_percent_of_their_mean_size": 8.7}, "RPBE against rev-vdW-DF2": {"on_each_member's_sign": {"agree": 2, "disagree": 4}, "on_each_pair's_order": {"agree": 14, "disagree": 0, "too_close_to_tell": 1}, "mean_difference": 3.32, "mean_absolute_difference_as_percent_of_the_mean_size": 111.8, "mean_absolute_difference_in_changes_between_members_as_percent_of_their_mean_size": 28.9}}}]}